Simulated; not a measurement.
{"formula": "Sn3N4", "space_group": "Fd-3m", "property": "point defect", "of": {"defect": "interstitial Sn"}, "method": {"name": "r²SCAN supercell at one k-point, searched from several starting structures in PBEsol, relaxed in VASP, given its energies by single points in our DFT code, corrected for its size, and set against HSE06's band edges", "program": "VASP 6.6.1 for the supercells' structures, with our DFT code for their energies, our DFT code for the band edges and the permittivity, and pydefect 0.10.1 for the correction", "known_error": "This sort of defect wasn't checked systematically, but donors' levels deeper than 0.1 eV were 0.4 eV from measured ones on average, and anion vacancies' 0.6 eV; formation energies were 0.5 eV off for Schottky and Frenkel pairs, nearly all in halides, and a like calculation of neutral oxygen vacancies was 0.8 eV off. All those tests but the oxygen vacancies' had VASP's energies for the supercells, and not our DFT code's. The cells weren't relaxed again in our DFT code, which would usually change the energies only slightly."}, "caution": "Some of these results are doubtful; see the notes after them.", "values": {"host_band_gap_eV": 1.64, "stable_charges": [4, 3, 2, 1, 0], "further_charges_may_be_stable": true, "transition_levels": [{"charges": "+4/+3", "above_valence_band_eV": 1.51, "below_conduction_band_eV": 0.12, "kind": "shallow donor"}, {"charges": "+3/+2", "above_valence_band_eV": 1.57, "below_conduction_band_eV": 0.07, "kind": "shallow donor"}, {"charges": "+2/+1", "above_valence_band_eV": 1.6, "below_conduction_band_eV": 0.03, "kind": "shallow donor"}, {"charges": "+1/0", "above_valence_band_eV": 1.63, "below_conduction_band_eV": 0.01, "kind": "shallow donor"}], "formation_energy_with_fermi_level_at_valence_band_top_eV": {"+4": -0.56, "+3": 0.96, "+2": 2.53, "+1": 4.13, "0": 5.76}, "formation_energy_with_fermi_level_in_mid_gap_eV": 2.71, "growth_for_these_energies": {"chemical_potentials_from_elements_at_0_K_eV": {"Sn": 0.0}, "in_equilibrium_with": ["the phases into which the crystal would decompose, in its place", "elemental Sn"]}}, "structure": {"origin_choice": 2, "cell": {"a": 9.037}, "sites": [["Sn", "8a", 0.125, 0.125, 0.125], ["Sn", "16d", 0.5, 0.5, 0.5], ["N", "32e", 0.259, 0.259, 0.259]], "relaxed_in": "r²SCAN", "starting_structure": "a calculated one from the Materials Project"}, "ground_state": {"method": "r²SCAN", "program": "our DFT code", "energy_above_hull_meV_per_atom": 89, "magnetic_order": "none"}, "notes_on_the_results": {"notes": ["Charges from +4 to 0 were calculated, in a supercell of 84 atoms whose images lie 11.1 Å apart. There, at one mean-value k-point, away from Γ, VASP relaxed 23 defect structures with PBEsol, and then, with r²SCAN, the best at each charge that the defect held. A relaxation stops, often at its first step in the second functional, once it is predicted to gain under 4 meV more in the first or 8 meV in the second, and that gain is counted. One that runs out of steps may have up to 50 meV left. The size correction (after Kumagai and Oba) uses a static permittivity of 15.4.", "Aligned by the mean electrostatic potential, HSE06's valence-band top lies 0.55 eV below r²SCAN's, and its conduction-band bottom 0.13 eV above r²SCAN's, whose gap is 0.96 eV with the supercell's settings. These values leave out spin–orbit coupling, which hardly changes the ground state's gap. Unless it is said below, a deep level stays put while those edges move, so its depth changes by that edge's shift.", "The formation energies and levels are from single points in our DFT code with r²SCAN, at the same k-point, on the structures that VASP relaxed: the perfect cell's and the defect's at charges of +4, +2, +1 and 0. The elements' energies are our DFT code's too, as the chemical potentials are. The structures, the spins, the orbitals that decide which states count and the band masses are VASP's. So are r²SCAN's own gap and band edges above.", "The level (+4/+3) is shallow: no deeper state of its electron was found by a search that began in PBEsol, and a hydrogen-like model with a calculated band mass of 0.13 free-electron masses binds it by roughly 0.12 eV. The level (+3/+2) is shallow: no deeper state of its electron was found by a search that began in PBEsol, and a hydrogen-like model with a calculated band mass of 0.13 free-electron masses binds it by roughly 0.067 eV. The level (+2/+1) is shallow: no deeper state of its electron was found by a search that began in PBEsol, and a hydrogen-like model with a calculated band mass of 0.13 free-electron masses binds it by roughly 0.03 eV. The level (+1/0) is shallow: no deeper state of its electron was found by a search that began in PBEsol, and a hydrogen-like model with a calculated band mass of 0.13 free-electron masses binds it by under 0.01 eV.", "At a charge of +4, it has 5 N at 2.00 to 2.29 Å, and one Sn atom has moved 1.5 Å away from it.", "By these energies the crystal can't form from N₂ at 1000 K and 1 bar (−1.03 eV for N), so, of the growths that its competing phases allow, the one that needs the least of that gas is taken, whether or not it is the best. These energies put the crystal 80 meV per atom above its competing phases of other formulas, so it is taken as level with them, which narrows the chemical potentials' range or fixes them.", "No run was made at a negative charge, since the search stops where PBEsol shows no level of the defect's own for more electrons, so such a state isn't ruled out.", "With the Fermi level less than 0.14 eV above the valence-band top its energy is below zero, so it would form until it had pushed the Fermi level back. No growth is in equilibrium with so unstable a crystal. Its own atoms' chemical potentials are on average 0.08 eV higher than those that are used, and one element's may be many times that, which would shift the formation energies, but not the levels.", "The size correction reaches 2.5 eV, so the energy at a charge of +4 is less sure. Only its likeliest places were calculated, so a lower one may have been missed. Only the nearest neighbours are listed, so longer bonds may be left out.", "The remaining notes are on the crystal's structure and ground state.", "At its size, the gap in r²SCAN is typically 20 to 40% too narrow, by our tests, and can be under half the real one."]}, "run_times": {"this_property": ["Our DFT code, HSE06 single point with band energies (14 atoms, 5×5×5 k-mesh, bands at 1 k-point): 50 s on 16 vCPUs (AMD EPYC).", "Our DFT code, r²SCAN single point with band energies (14 atoms, 5×5×5 k-mesh, bands at 4 k-points): 6 s on 4 vCPUs (AMD EPYC).", "Our DFT code, r²SCAN DFPT Γ-point phonons, permittivity and Born charges with their ground state (14 atoms, 5×5×5 k-mesh, 7×7×7 k-mesh for the density and further k-points of its own for the field's response): 85 s on 4 vCPUs (AMD EPYC 9R45).", "pydefect, finite-size charge corrections, 21 runs: 2 to 3 s each on 4 vCPUs, summing to 50 s.", "Our DFT code, r²SCAN single point, 5 runs (1 k-point): from 64 s (85 atoms, charged cell) to 2.6 min (85 atoms, spin-polarised, charged cell) on 4 vCPUs (Intel Xeon), summing to 7.7 min.", "Its runs, timed or not, include those on the perfect crystal, and any on an element, but not those behind its hull of competing phases."]}}